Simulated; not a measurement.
{"formula": "Co4Ni", "space_group": "I4/m", "property": "magnetic ground state among collinear orders", "method": {"name": "r²SCAN", "program": "dft", "known_error": "On metals of V to Ni other than oxides and halides in our tests, it told rightly whether a magnet has a net moment or is an antiferromagnet in 82 of 96, made strong magnets' net moments 14% too large on average, and gave moments to 13 of 22 that have no magnetic order. Its competing phases and elements may have used one too. Put on one zero, their energies agreed within 0.13 meV per atom in nine of ten, but about one magnetic run in fifty ended in another state."}, "notes": ["The moments are spins alone, and a site's is that within a sphere whose radius is about 0.4 of its atom's shortest bond.", "Moments that are too large can reverse the polarisation's sign, as they do in iron.", "r²SCAN puts the magnetic metals Cr, Fe and Co too low in energy beside many of their compounds, so one that has been made can seem unstable, most of all where that element is among its competing phases.", "In our tests r²SCAN made most magnetic metals' net moments too large, a few by over half. A weak moment can be several times too large, and even a large one may not be real."], "caution": "Some of these results are doubtful; see the notes after them.", "structure": {"cell": {"a": 5.51, "c": 3.525}, "sites": [["Co", "8h", 0.2011, 0.4001, 0], ["Ni", "2a", 0, 0, 0]], "relaxed_in": "r²SCAN", "starting_structure": "a calculated one from the Alexandria database"}, "values": {"magnetic_order": "ferromagnetic", "kind_of_order_is_decided_in_this_method": true, "net_moment_μB_per_formula_unit": 8.07, "magnetisation_T": 1.76, "site_moments_μB": {"Co": 1.97, "Ni": 0.73}, "spin_polarisation_at_fermi_level_percent": -71, "list_of_orders": [{"order": "parallel spins", "energy_meV_per_magnetic_atom": 0}, {"order": "spins opposed in none of the Co–Co pairs at 2.46 Å, 1/3 of the Co–Ni pairs at 2.47 Å and 3/7 of the Co–Co pairs at 2.48 Å (0.3 μB on Ni)", "energy_meV_per_magnetic_atom": 201}, {"order": "spins opposed in half of the Co–Co pairs at 2.46 Å and 3/7 at 2.48 Å (no moment on Ni)", "energy_meV_per_magnetic_atom": 227}, {"order": "spins opposed in all of the Co–Co pairs at 2.46 Å and 2/7 at 2.48 Å (no moment on Ni)", "energy_meV_per_magnetic_atom": 237}]}, "measured": ["Measured on Ni0.2Co0.8 (alloy, hcp, P63/mmc): saturation magnetisation 1.635 T."], "ground_state": {"method": "r²SCAN", "program": "dft", "energy_above_hull_meV_per_atom": 27}, "notes_on_the_results": {"notes": ["By their coarse meshes of k-points, the list's energies can be several meV off.", "The polarisation is averaged over about 0.1 eV, and is negative since it favours the minority spin.", "This is the lowest state found from 11 collinear starts. The list's distances and energies, per Co or Ni atom, are from rougher runs with fewer k-points, on the structure relaxed from parallel spins. With the two compared states relaxed and with the full k-points, the best other state of this shape lies 203 meV per Co or Ni atom higher. One opposed order ends in a cell of another shape, which differs from this one by a strain of up to 20%, and lies 178 meV per Co or Ni atom above this state. That isn't a coupling of the spins. An order that turns over less often, as with two layers up and two down, lies closer to parallel spins, at +182 meV per Co or Ni atom with the full k-points, but isn't counted as the best other state. The list leaves out further states, from +283 up."]}}